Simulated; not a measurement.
{"formula": "Ba2AmMoO6", "space_group": "C2/m", "property": "electric field gradients and quadrupole couplings", "method": {"name": "r²SCAN+U (U = 2.7 eV on Mo)", "program": "dft", "known_error": "These runs use the DFT code's usual PAW data, as the ground state did."}, "notes": ["The gradients are for atoms at rest. Vzz is the tensor's principal value of largest size. A coupling is the size of eQVzz/h, for the isotope's tabulated quadrupole moment Q (Stone, IAEA, INDC(NDS)-0833, 2021). A site's number counts its element's sites in the structure's order.", "Spin–orbit coupling is left out, which can move the gradients at and beside Am. In our tests it moved some heavy elements' by next to nothing, and Bi's in Bi₂Se₃ by over half.", "The gradients are those of the magnetic state, whose order, uneven filling of the orbitals or slight distortion can give a site a gradient or an asymmetry that the structure's symmetry forbids. Where it makes a site's atoms differ, the largest is given. An NQR line leaves out the hyperfine field of that order, which would split it.", "The remaining notes are on the crystal's structure and ground state.", "The crystal's structure is within 0.1 Å of space group I4/m.", "Nearly all the compounds of Am from which the hull is built are copies of like elements' compounds, so a missing competing phase is likelier than usual.", "A partly filled 5f shell has several states in r²SCAN, and a calculation can end in one that is up to 0.1 eV per atom above the lowest, with another gap and another ranking of the magnetic orders. In our tests against measurement, r²SCAN bound trivalent americium too weakly, by about 0.8 eV for each Am atom, and tetravalent by 0.4. So it can make americium divalent where it really isn't.", "The ground state's moments on americium are the spins alone, without the orbital moments that spin–orbit coupling brings. In trivalent americium, the usual kind, the orbital moment cancels the spin, so americium may really have no moment.", "r²SCAN puts the filled 5f levels of americium too high and the empty ones too low, which can close a gap.", "The ground state's two gaps alone don't show whether spin–orbit coupling has inverted the bands.", "r²SCAN+U can choose the wrong magnetic order, or give one to a crystal that really has none."], "caution": "Some of these results are doubtful; see the notes after them.", "structure": {"cell": {"a": 8.427, "b": 8.654, "c": 5.953, "beta": 134.91}, "sites": [["Ba", "4g", 0, 0.2485, 0], ["Am", "2c", 0, 0, 0.5], ["Mo", "2d", 0, 0.5, 0.5], ["O", "4h", 0, 0.2649, 0.5], ["O", "4i", 0.2256, 0, 0.0251], ["O", "4i", 0.3094, 0, 0.5704]], "relaxed_in": "r²SCAN+U (U = 2.7 eV on Mo)", "starting_structure": "a guess, made by putting other elements into another crystal's structure, with its cell estimated from like compounds, by learned potentials and a fit to DFT's volumes"}, "values": {"sites": {"Ba": {"Vzz_1e21_V_per_m2": 3.63, "asymmetry": 0.87, "isotope": "137Ba", "quadrupole_coupling_size_MHz": 20.7, "highest_NQR_line_MHz": 11.6}, "Am": {"Vzz_1e21_V_per_m2": null}, "Mo": {"Vzz_1e21_V_per_m2": -4.93, "asymmetry": 0.53, "isotope": "95Mo", "quadrupole_coupling_size_MHz": 2.62, "highest_NQR_line_MHz": 0.75}, "O1": {"Vzz_1e21_V_per_m2": -1.61, "asymmetry": 0.58, "Vzz_axis": "at 90° to its shortest bond (to Mo)", "isotope": "17O", "quadrupole_coupling_size_MHz": 0.998, "highest_NQR_line_MHz": 0.283}, "O2": {"Vzz_1e21_V_per_m2": 2.74, "asymmetry": 0.83, "Vzz_axis": "towards a neighbouring Mo", "isotope": "17O", "quadrupole_coupling_size_MHz": 1.69, "highest_NQR_line_MHz": 0.461}, "O3": {"Vzz_1e21_V_per_m2": -0.69, "asymmetry": 0.12, "Vzz_axis": "along a (towards a neighbouring Mo)", "isotope": "17O", "quadrupole_coupling_size_MHz": 0.429, "highest_NQR_line_MHz": 0.128}}}, "ground_state": {"method": "r²SCAN+U", "program": "dft", "energy_above_hull_meV_per_atom": 11, "magnetic_order": "antiferromagnetic"}, "notes_on_the_results": {"notes": ["In 10²¹ V/m², Vzz comes out as +11.9 (asymmetry 0.60) at Am. That isn't given as a value, since the f shell may be partly filled, and this calculation can't be relied on for which of its orbitals are filled.", "By Löwdin's projections in the DFT code, O1's p orbital along the axis of Vzz holds 1.68 electrons, and the two across it 1.63 each on average; O2's p orbital along the axis of Vzz holds 1.59 electrons, and the two across it 1.67 each on average; O3's p orbital along the axis of Vzz holds 1.63 electrons, and the two across it 1.64 each on average. These counts move charge from anions to cations, so they compare only between sites with like neighbours, and to about 0.03 electron. In our tests an imbalance of under 0.2 electron followed the gradient poorly.", "At Ba and Mo, a coarser mesh of k-points may change the gradient by up to a quarter, or by 0.04 × 10²¹ V/m² where it is small.", "Where the asymmetry is near 1, Vzz's sign and axis say little.", "The remaining notes are on the crystal's structure and ground state.", "The crystal's relaxation began in space group P-1 with 10 atoms in the primitive cell, and ended within 0.03 Å of the higher symmetry of space group C2/m.", "The electrons with a U may settle in several states, and this is the lowest that a search found in this cell.", "The crystal comes out as a metal with its U, which suits insulators: a U favours moments, and an order of charges or orbitals that would open a gap can be missed."]}, "run_times": {"this_property": ["r²SCAN+U single point with electric field gradients (20 atoms, 640 k-points, spin-polarised): 7.6 min on 16 vCPUs (Intel Xeon).", "r²SCAN+U single point with electric field gradients on a coarser k-mesh as a check (20 atoms, 280 k-points, spin-polarised): 5.8 min on 16 vCPUs (Intel Xeon).", "r²SCAN+U single point (20 atoms, 320 k-points, spin-polarised): 4.4 min on 16 vCPUs (Intel Xeon).", "Together these used 4.8 vCPU-hours."]}}